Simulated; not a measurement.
{"formula": "KCdNpCl6", "space_group": "P-31c", "property": "relaxed structure and formation energy", "method": {"name": "r²SCAN+U (U = 1 eV on Np)", "program": "dft", "known_error": "On 18 oxides and halides of Np and Pu in our tests, each left out of the fit of its elements' energies, it missed measured formation enthalpies by 0.04 eV per atom on average, but, partly against estimated enthalpies, it put some halides 0.05 to 0.27 too low."}, "notes": ["A learned potential took the relaxation's first steps, and DFT finished it. No distortion of lower symmetry was looked for, except any that an order of spins or orbitals brings, so the crystal may be unstable against one.", "The values with spin–orbit coupling rest on a further run, with no atom moved and the spins started along c. All the others leave it out.", "The hull is built from a list of measured and predicted phases of these elements, in the same method. Most of those were relaxed by a learned potential and then loosely by DFT, which in a few left the potential's cell as it was.", "The energies of the metals with a U, and of O₂, F₂ and Cl₂, each have a shift that is fitted to measured formation enthalpies.", "In our tests on halides, partly against estimated enthalpies, the method favoured trivalent Np too much, by up to 0.25 eV per atom, which bears on the energy above the hull.", "The formation energy is relative to bcc K, hcp Cd, Np's fitted energy and Cl₂'s fitted energy.", "Our list of phases has no other structure of this formula, so none was compared.", "The moments on neptunium are the spins alone, without the orbital moment, which opposes the spin and is usually as large or larger. The real moments on neptunium, and their order, may be quite different, or they may vanish.", "Neptunium has no stable isotope, so this crystal is radioactive.", "The formation energy isn't corrected for spin–orbit coupling.", "In our tests on NpO₂ and PuO₂, the gap in r²SCAN+U was 0.9 to 1.4 eV too narrow (against the measured gaps in McCleskey et al., J. Appl. Phys. 113, 013515, 2013).", "With spin–orbit coupling a gap in r²SCAN+U is usually too narrow, so it needn't be nearer the real one than the gap without.", "r²SCAN+U can choose the wrong magnetic order, or give one to a crystal that really has none."], "caution": "Some of these results are doubtful; see the notes after them.", "values": {"formation_energy_eV_per_atom": -2.014, "energy_above_hull_meV_per_atom": 49, "band_gap_eV": 2.84, "gap_is_direct": true, "least_direct_gap_eV": 2.84, "density_g_per_cm3": 3.48, "volume_Å3_per_atom": 31.91, "magnetic_order": "ferromagnetic", "kind_of_order_is_decided_in_this_method": false, "net_moment_μB_per_formula_unit": 4.0, "band_gap_with_spin_orbit_eV": 2.51, "dimensions_of_bonding": 3, "is_polar": false, "nearest_neighbours_Å": {"Cd–Cl": 2.64, "Np–Cl": 2.77, "K–Cl": 3.16}, "neighbours": {"K": "6 Cl at 3.16 Å [KCl₆ octahedron]", "Cd": "6 Cl at 2.64 Å [CdCl₆ octahedron, angles 84 to 94°]", "Np": "6 Cl at 2.77 Å [NpCl₆ octahedron, angles 80 to 94°]", "Cl": "1 Cd at 2.64 Å, 1 Np at 2.77 Å and 1 K at 3.16 Å"}, "lowest_mixture_of_other_formulas": [{"formula": "KCdCl3", "space_group": "Pnma", "share_of_atoms": 0.556, "formation_energy_eV_per_atom": -1.745, "structure_is_from": "the Materials Project"}, {"formula": "NpCl3", "space_group": "P6_3/m", "share_of_atoms": 0.444, "formation_energy_eV_per_atom": -2.461, "structure_is_from": "the Materials Project"}], "energy_above_that_mixture_meV_per_atom": 49}, "structure": {"cell": {"a": 7.071, "c": 13.266}, "sites": [["K", "2b", 0, 0, 0], ["Cd", "2c", "1/3", "2/3", 0.25], ["Np", "2d", "2/3", "1/3", 0.25], ["Cl", "12i", 0.0134, 0.3713, 0.1372]], "relaxed_in": "r²SCAN+U (U = 1 eV on Np)", "before_relaxation": {"source": "a calculated one from the Alexandria database", "space_group": "P-31c", "cell": {"a": 7.089, "c": 13.621}, "sites": [["K", "2b", 0, 0, 0], ["Cd", "2c", "1/3", "2/3", 0.25], ["Np", "2d", "2/3", "1/3", 0.25], ["Cl", "12i", 0.0072, 0.3725, 0.1386]]}}, "notes_on_the_results": {"notes": ["Through its 6 Cl, Cd shares edges with 3 Np. Through its 6 Cl, Np shares edges with 3 Cd. That count leaves out K.", "The magnetic order is undecided, since the lowest states are too close to rank with confidence. The spins lie 7.1 Å or more apart and hardly couple, so they would be paramagnetic at all but the lowest temperatures.", "Occupations of the f shells' natural orbitals, out of 1 for each spin, with U = 1 eV on Np: Np, majority 1.00 × 2, 0.99 × 2, 0.04, 0.02 × 2 and minority 0.04, 0.03 × 2, 0.01 × 3, 0.00. These 5f orbitals are found without spin–orbit coupling, which would mix them, so the real states are combinations of them.", "The electrons with a U may settle in several states, and this is the lowest that a search found in this cell.", "The band gap is direct, at Γ. Both edges of the gap belong to the majority spin."]}, "run_times": {"relaxation_and_ground_state": ["The learned potential PET-OMat, first guess at the structure, which DFT may not use (18 atoms): 12 s on 4 vCPUs (AMD EPYC).", "r²SCAN+U single point, 7 runs (18 atoms, spin-polarised): from 14 s (12 k-points, light settings) to 77 s (32 k-points) on 4 vCPUs, summing to 4.9 min.", "r²SCAN+U single point, 6 runs (spin-polarised): from 12 s (36 atoms, 6 k-points, light settings) to 59 s (36 atoms, 16 k-points, light settings) on 16 vCPUs, summing to 3.5 min.", "r²SCAN+U search for the lowest filling of the orbitals, 2 runs (18 atoms, 2×2×2 k-mesh, spin-polarised, light settings): 33 to 40 s each on 4 vCPUs (Intel Xeon).", "r²SCAN+U relaxation (18 atoms, 32 k-points, spin-polarised, 8 steps): 2.5 min on 16 vCPUs (Intel Xeon).", "r²SCAN+U single point with band energies, 3 runs (18 atoms, spin-polarised): from 29 s (12 k-points, bands at 12 k-points) to 40 s (75 k-points, bands at 25 k-points) on 16 vCPUs (Intel Xeon), summing to 99 s.", "r²SCAN+U+SOC single point with band energies, 2 runs (18 atoms, 12 k-points): 3.1 min (bands at 12 k-points) and 7.0 min (with a search for the band edges over many further k-points) on 16 vCPUs (Intel Xeon).", "Together these used 5.1 vCPU-hours."]}}